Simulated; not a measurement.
{"material": "amorphous B₂Si₂O₇ on monolayer MoTe₂", "family": "amorphous insulators on monolayer channels", "design": {"channel": "MoTe2", "host": "Si", "guest": "B", "share": 0.5, "nitrogen": 0}, "what": "one cell of amorphous B₂Si₂O₇", "formula": "B22O77Si22", "method": "Quenched from the melt with the learned potential PET-MAD, which also gave the vibrations, and relaxed with its cell in r²SCAN (our DFT code). The gap with vibrations is from one snapshot, so its difference from the gap at rest is noisy. A gap is at Γ. It passes over one filled level for every 20 anions, and up to as many empty ones that are spread over fewer than ten atoms. The optical permittivity is from r²SCAN in VASP.", "check_against_measurements": {"summary": "This method failed its check, against 20 barriers for holes by photoemission on MoS₂ and WS₂ of one or more layers. A change of insulator was 1.31 eV off (root mean square), where 0.5 was allowed and predicting no change gives 1.28. The values were 1.0 eV off, and the worst, one each of TiO₂ and ZnO, 2.5 eV. Three changes of channel on silica were 0.95 eV off, against 0.57. Six conduction edges by internal photoemission were from 0.4 eV too low to 1.4 eV too high. These figures are from before hydrogen was tethered to the anions in the melt. The channel's gap, which the barrier for electrons subtracts, is unchecked, as are the density, the permittivity and the bonds.", "properties": {}}, "caveats": ["By our own rule, a cell is partly crystallised if its cations' strongest Bragg peak is over half a perfect crystal's. Glassy ones have 0.15 to 0.4 of it, and some lie between.", "The hybrid's gaps of these glasses can miss those of real films by about 2 eV either way. Silica's is 9.9 eV against a measured 8.9 (Afanas'ev and Stesmans, 2000)."], "quench_ps": 13.8, "partly_crystallised": false, "density_g_cm3": 1.787, "optical_permittivity_zz": 1.951, "gap_ev": {"r2scan": 6.637, "hse06": 7.679, "dielectric_dependent_pbe0": 11.083, "dielectric_dependent_pbe0_with_vibrations": 10.756}, "cations": {"B": {"anions_around": 2.955, "median_bond_angstrom": 1.367}, "Si": {"anions_around": 4.0, "median_bond_angstrom": 1.62}}, "largest_force_left_ev_angstrom": 0.019, "structure_from_learned_potential": {"lattice_angstrom": [[12.4, 0.0, 0.0], [0.0, 12.4, 0.0], [0.0, 0.0, 12.4]], "sites_fractional": [["O", 0.7022, 0.4756, 0.5174], ["O", 0.3972, 0.4251, 0.6058], ["O", 0.7878, 0.2335, 0.2374], ["O", 0.268, 0.8232, 0.7338], ["O", 0.9523, 0.1404, 0.3286], ["O", 0.7038, 0.3016, 0.0587], ["O", 0.8996, 0.631, 0.1678], ["Si", 0.1678, 0.7924, 0.6558], ["O", 0.4044, 0.9099, 0.8358], ["O", 0.2683, 0.1629, 0.8572], ["O", 0.6183, 0.3653, 0.2383], ["O", 0.4458, 0.2835, 0.3167], ["O", 0.5402, 0.4088, 0.4334], ["O", 0.2492, 0.0634, 0.2186], ["B", 0.98, 0.562, 0.8758], ["O", 0.0943, 0.4834, 0.6566], ["Si", 0.8883, 0.0665, 0.4168], ["B", 0.2322, 0.0989, 0.5056], ["O", 0.0077, 0.6718, 0.8821], ["Si", 0.8699, 0.3813, 0.844], ["O", 0.2205, 0.4151, 0.1678], ["Si", 0.2797, 0.6142, 0.3886], ["Si", 0.3248, 0.4969, 0.1777], ["B", 0.8582, 0.9463, 0.2411], ["Si", 0.9959, 0.326, 0.0594], ["O", 0.9669, 0.5118, 0.3284], ["B", 0.2102, 0.3646, 0.0694], ["O", 0.9706, 0.7202, 0.3461], ["O", 0.9632, 0.2178, 0.1252], ["B", 0.7662, 0.2355, 0.4963], ["B", 0.321, 0.4252, 0.9115], ["B", 0.1044, 0.6264, 0.9193], ["O", 0.2303, 0.0684, 0.0129], ["O", 0.1223, 0.3107, 0.0331], ["Si", 0.9143, 0.5065, 0.2078], ["O", 0.1959, 0.6697, 0.9568], ["B", 0.9352, 0.0366, 0.6264], ["O", 0.0615, 0.7643, 0.1575], ["O", 0.9631, 0.0357, 0.5182], ["O", 0.8248, 0.2782, 0.5784], ["Si", 0.9353, 0.2545, 0.6431], ["O", 0.026, 0.5992, 0.5202], ["B", 0.9569, 0.8517, 0.6741], ["O", 0.7999, 0.4452, 0.2016], ["O", 0.5304, 0.8098, 0.5373], ["B", 0.4843, 0.3125, 0.416], ["O", 0.5696, 0.332, 0.6857], ["O", 0.9163, 0.3329, 0.956], ["O", 0.226, 0.8651, 0.1111], ["Si", 0.6326, 0.2953, 0.7947], ["B", 0.4678, 0.8986, 0.5576], ["O", 0.3257, 0.7363, 0.3897], ["B", 0.0867, 0.5838, 0.6115], ["B", 0.1166, 0.8548, 0.1354], ["O", 0.2497, 0.1103, 0.4017], ["O", 0.4852, 0.9614, 0.6467], ["O", 0.2126, 0.0894, 0.6015], ["O", 0.338, 0.5454, 0.2964], ["Si", 0.2022, 0.9972, 0.1158], ["O", 0.3851, 0.921, 0.4888], ["O", 0.0774, 0.5158, 0.9128], ["B", 0.2782, 0.6003, 0.9874], ["Si", 0.4553, 0.3082, 0.6236], ["O", 0.3219, 0.5356, 0.9094], ["O", 0.9147, 0.7515, 0.6563], ["O", 0.614, 0.12, 0.9682], ["O", 0.9377, 0.1301, 0.6827], ["Si", 0.5148, 0.9131, 0.7663], ["B", 0.815, 0.7202, 0.6236], ["O", 0.0749, 0.9602, 0.1376], ["O", 0.6, 0.987, 0.8308], ["O", 0.5062, 0.2426, 0.1075], ["O", 0.2328, 0.925, 0.3492], ["O", 0.4363, 0.4337, 0.1584], ["Si", 0.595, 0.2433, 0.0112], ["O", 0.0355, 0.2931, 0.5681], ["O", 0.7831, 0.1328, 0.4586], ["B", 0.6437, 0.3966, 0.4699], ["O", 0.1989, 0.8218, 0.5327], ["Si", 0.7309, 0.3369, 0.1829], ["O", 0.8887, 0.5125, 0.8463], ["O", 0.8534, 0.0357, 0.1757], ["Si", 0.6067, 0.7524, 0.6273], ["O", 0.6535, 0.1651, 0.7853], ["O", 0.2265, 0.3856, 0.5276], ["O", 0.0645, 0.8619, 0.691], ["Si", 0.4978, 0.3304, 0.2054], ["O", 0.8669, 0.8442, 0.1995], ["Si", 0.9465, 0.7428, 0.2183], ["O", 0.1417, 0.6645, 0.6625], ["O", 0.7315, 0.7917, 0.617], ["B", 0.2428, 0.0675, 0.9034], ["O", 0.2976, 0.3693, 0.003], ["Si", 0.2869, 0.8489, 0.4413], ["O", 0.1795, 0.2972, 0.7187], ["O", 0.3074, 0.5582, 0.5037], ["O", 0.7997, 0.6137, 0.5971], ["O", 0.9895, 0.4369, 0.128], ["O", 0.1536, 0.6145, 0.3582], ["O", 0.3848, 0.2224, 0.6912], ["O", 0.8533, 0.9576, 0.3518], ["O", 0.7442, 0.3605, 0.8149], ["B", 0.7005, 0.5699, 0.5728], ["B", 0.2444, 0.0311, 0.3228], ["Si", 0.8907, 0.1567, 0.213], ["B", 0.6225, 0.0902, 0.8612], ["O", 0.3427, 0.3687, 0.8219], ["B", 0.3116, 0.4563, 0.5452], ["O", 0.5604, 0.3115, 0.9039], ["O", 0.8981, 0.9445, 0.6735], ["Si", 0.1331, 0.3644, 0.6176], ["O", 0.3078, 0.595, 0.0925], ["O", 0.2263, 0.9746, 0.8457], ["O", 0.9398, 0.3287, 0.7489], ["Si", 0.2904, 0.2582, 0.7736], ["B", 0.2982, 0.9029, 0.8043], ["O", 0.6857, 0.2951, 0.4522], ["O", 0.4628, 0.2512, 0.5047], ["Si", 0.028, 0.6104, 0.3913], ["O", 0.5626, 0.7921, 0.7445], ["O", 0.6077, 0.6228, 0.604]]}, "structure_after_r2scan": {"lattice_angstrom": [[13.126, -0.132, -0.774], [-0.132, 12.029, 0.131], [-0.774, 0.131, 12.336]], "sites_fractional": [["O", 0.705, 0.4717, 0.5181], ["O", 0.3948, 0.4244, 0.5966], ["O", 0.7826, 0.2509, 0.2588], ["O", 0.2838, 0.8269, 0.7238], ["O", 0.9399, 0.1491, 0.3557], ["O", 0.6957, 0.2962, 0.0657], ["O", 0.8937, 0.6429, 0.1607], ["Si", 0.1803, 0.7979, 0.6446], ["O", 0.432, 0.8757, 0.8412], ["O", 0.3118, 0.1294, 0.8492], ["O", 0.6156, 0.3791, 0.2296], ["O", 0.4616, 0.2727, 0.3032], ["O", 0.5423, 0.4038, 0.4329], ["O", 0.2418, 0.0797, 0.2065], ["B", 0.9745, 0.5706, 0.8772], ["O", 0.1227, 0.4788, 0.6703], ["Si", 0.8828, 0.0665, 0.4372], ["B", 0.2314, 0.114, 0.4913], ["O", 0.0105, 0.6804, 0.864], ["Si", 0.8632, 0.3876, 0.841], ["O", 0.2194, 0.4109, 0.1508], ["Si", 0.2635, 0.6066, 0.3775], ["Si", 0.3174, 0.4957, 0.1744], ["B", 0.8502, 0.9511, 0.257], ["Si", 0.9759, 0.3261, 0.0688], ["O", 0.9561, 0.5086, 0.3254], ["B", 0.1835, 0.3537, 0.059], ["O", 0.9844, 0.7224, 0.3451], ["O", 0.9394, 0.2291, 0.1485], ["B", 0.7653, 0.2303, 0.4976], ["B", 0.3047, 0.4055, 0.9177], ["B", 0.1024, 0.6305, 0.9076], ["O", 0.2216, 0.0739, 0.9952], ["O", 0.0915, 0.2994, 0.0505], ["Si", 0.9031, 0.5136, 0.1995], ["O", 0.1978, 0.6694, 0.9327], ["B", 0.9426, 0.0427, 0.6566], ["O", 0.0421, 0.786, 0.1549], ["O", 0.9559, 0.0398, 0.5472], ["O", 0.8387, 0.2839, 0.5646], ["Si", 0.938, 0.2661, 0.6521], ["O", 0.0476, 0.5827, 0.515], ["B", 0.9792, 0.8543, 0.6742], ["O", 0.7896, 0.4594, 0.1874], ["O", 0.5475, 0.8117, 0.5413], ["B", 0.4853, 0.3065, 0.4087], ["O", 0.569, 0.3302, 0.6735], ["O", 0.8996, 0.3256, 0.9556], ["O", 0.2006, 0.8745, 0.1101], ["Si", 0.6346, 0.298, 0.7892], ["B", 0.4751, 0.8872, 0.5602], ["O", 0.301, 0.7348, 0.3764], ["B", 0.1088, 0.5771, 0.613], ["B", 0.0974, 0.8743, 0.1266], ["O", 0.2453, 0.131, 0.3888], ["O", 0.4855, 0.9461, 0.6546], ["O", 0.2158, 0.0962, 0.5853], ["O", 0.3248, 0.5375, 0.2972], ["Si", 0.1889, 0.0116, 0.1013], ["O", 0.3911, 0.904, 0.4862], ["O", 0.0662, 0.5204, 0.9227], ["B", 0.2705, 0.5957, 0.9811], ["Si", 0.453, 0.3066, 0.615], ["O", 0.3089, 0.519, 0.9183], ["O", 0.9262, 0.7616, 0.6358], ["O", 0.5942, 0.1213, 0.9668], ["O", 0.9372, 0.1416, 0.7061], ["Si", 0.5294, 0.8947, 0.7742], ["B", 0.8256, 0.7297, 0.617], ["O", 0.066, 0.9855, 0.114], ["O", 0.6086, 0.9792, 0.8405], ["O", 0.502, 0.2589, 0.0879], ["O", 0.2347, 0.9392, 0.3433], ["O", 0.4229, 0.4359, 0.1581], ["Si", 0.5878, 0.2499, 0.0038], ["O", 0.0379, 0.2925, 0.5908], ["O", 0.7778, 0.124, 0.4642], ["B", 0.6424, 0.3893, 0.4748], ["O", 0.2032, 0.8268, 0.5214], ["Si", 0.7218, 0.3472, 0.1863], ["O", 0.8818, 0.5231, 0.8524], ["O", 0.8347, 0.0472, 0.1954], ["Si", 0.6277, 0.7518, 0.6349], ["O", 0.6526, 0.1638, 0.7941], ["O", 0.2204, 0.3739, 0.5364], ["O", 0.0827, 0.8636, 0.6739], ["Si", 0.499, 0.3355, 0.1955], ["O", 0.8631, 0.8531, 0.2076], ["Si", 0.944, 0.7542, 0.2182], ["O", 0.158, 0.6667, 0.6601], ["O", 0.7459, 0.7967, 0.6337], ["B", 0.2681, 0.0474, 0.9057], ["O", 0.2418, 0.3434, 0.976], ["Si", 0.2836, 0.8501, 0.4345], ["O", 0.2019, 0.2813, 0.7298], ["O", 0.2892, 0.5543, 0.4991], ["O", 0.806, 0.6238, 0.5785], ["O", 0.9711, 0.4467, 0.1235], ["O", 0.1424, 0.595, 0.3392], ["O", 0.3942, 0.2248, 0.6925], ["O", 0.855, 0.9531, 0.3689], ["O", 0.7434, 0.3646, 0.8003], ["B", 0.7111, 0.5715, 0.5678], ["B", 0.2418, 0.0477, 0.3123], ["Si", 0.8751, 0.1704, 0.236], ["B", 0.6185, 0.0881, 0.8673], ["O", 0.3608, 0.3502, 0.8516], ["B", 0.3016, 0.45, 0.5435], ["O", 0.5715, 0.3236, 0.8911], ["O", 0.933, 0.9451, 0.7113], ["Si", 0.145, 0.3546, 0.6311], ["O", 0.2995, 0.601, 0.0901], ["O", 0.2703, 0.9398, 0.8759], ["O", 0.933, 0.3504, 0.7503], ["Si", 0.3151, 0.2437, 0.7809], ["B", 0.3282, 0.8822, 0.8122], ["O", 0.6757, 0.2824, 0.4638], ["O", 0.4497, 0.2504, 0.4947], ["Si", 0.0328, 0.6023, 0.3856], ["O", 0.5881, 0.7807, 0.7508], ["O", 0.6296, 0.6196, 0.6079]]}, "run_times": ["r²SCAN and HSE06 on the channel in our DFT code, 2 runs (3 to 12 atoms): 17 to 235 s each on 16 vCPUs (AMD EPYC, Intel Xeon).", "melt, quench and vibrations of the glass with PET-MAD, 6 runs (121 atoms): 1,122 to 1,188 s each on 4 vCPUs (Intel Xeon).", "r²SCAN relaxation of the glass in our DFT code, 6 runs (121 atoms): 136 to 361 s each on 16 vCPUs (AMD EPYC, Intel Xeon).", "levels of the glass in our DFT code, once with HSE06 and twice with dielectric-dependent PBE0, 6 runs (121 atoms): 180 to 384 s each on 16 vCPUs (AMD EPYC, Intel Xeon).", "melt and quench of the film with PET-MAD, 16 runs (177 atoms): 1,316 to 3,251 s each on 4 vCPUs (AMD EPYC, Intel Xeon).", "relaxation of the sheet on the film with PET-MAD and D3, 16 runs (213 atoms): 492 to 1,033 s each on 4 vCPUs (AMD EPYC, Intel Xeon).", "r²SCAN+rVV10 relaxation of the stack in our DFT code, 16 runs (213 atoms): 92 to 293 s each on 16 vCPUs (AMD EPYC, Intel Xeon)."]}